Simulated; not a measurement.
{"formula": "Pd3PtIn2Te6", "space_group": "P-3m1", "property": "relaxed structure and formation energy", "method": {"name": "r²SCAN+rVV10", "program": "our DFT code"}, "notes": ["A learned potential took the relaxation's first steps, and DFT finished it. No distortion of lower symmetry was looked for, except any that an order of spins or orbitals brings, so the crystal may be unstable against one.", "The values with spin–orbit coupling rest on a further run, with no atom moved. All the others leave it out. In our tests on six compounds, our DFT code and VASP differed by 0.01 eV per atom on average in the coupling's effect on the formation energy.", "The hull is built from a list of measured and predicted phases of these elements, in the same method. Most of those were relaxed by a learned potential and then loosely by DFT, which in a few left the potential's cell as it was.", "In our tests the cohesive energies of 22 transition metals missed by 0.4 eV per atom on average, and a compound carries its elements' errors in proportion.", "The states at the Fermi level are averaged over about 0.1 eV.", "Our list of phases has no other structure of this formula, so none was compared."], "values": {"formation_energy_eV_per_atom": -0.422, "energy_above_hull_meV_per_atom": 17, "cohesive_energy_eV_per_atom": 3.74, "band_gap_eV": 0.0, "states_at_fermi_level_per_eV_per_atom": 0.32, "unenhanced_sommerfeld_coefficient_mJ_per_K2_per_mol_of_atoms": 0.76, "density_g_per_cm3": 8.45, "volume_Å3_per_atom": 24.73, "magnetic_order": "none", "formation_energy_with_spin_orbit_eV_per_atom": -0.408, "band_gap_with_spin_orbit_eV": 0.0, "states_at_fermi_level_with_spin_orbit_per_eV_per_atom": 0.33, "dimensions_of_bonding": 3, "is_polar": false, "nearest_neighbours_Å": {"Pd–Te": 2.66, "Pt–Te": 2.71, "Pd–In": 2.81}, "neighbours": {"Pd": "4 Te at 2.66 Å and 2 In at 2.81 Å", "Pt": "6 Te at 2.71 Å [PtTe₆ octahedron, angles 83 to 97°]", "In": "3 Pd at 2.81 Å and 3 Te at 3.30 Å [3 more Te at 3.73 Å]", "Te": "2 Pd at 2.66 Å, 1 Pt at 2.71 Å and 1 In at 3.30 Å"}, "shortest_distances_of_other_pairs_Å": {"Pd–Pd": 3.99, "Pd–Pt": 3.99}, "lowest_mixture_of_other_formulas": [{"formula": "PdPt2Te6", "space_group": "P-31m", "share_of_atoms": 0.375, "formation_energy_eV_per_atom": -0.401, "structure_is_from": "Alexandria"}, {"formula": "Pd5In3", "space_group": "Pbam", "share_of_atoms": 0.23, "formation_energy_eV_per_atom": -0.593, "structure_is_from": "the Materials Project"}, {"formula": "In2Te3", "space_group": "Cc", "share_of_atoms": 0.201, "formation_energy_eV_per_atom": -0.42, "structure_is_from": "our own calculations"}, {"formula": "PdTe2", "space_group": "P-3m1", "share_of_atoms": 0.194, "formation_energy_eV_per_atom": -0.349, "structure_is_from": "the Materials Project"}], "energy_above_that_mixture_meV_per_atom": 17}, "structure": {"cell": {"a": 7.987, "c": 5.372}, "sites": [["Pd", "3e", 0.5, 0, 0], ["Pt", "1a", 0, 0, 0], ["In", "2d", "1/3", "2/3", 0.2999], ["Te", "6i", 0.1697, 0.8303, 0.7478]], "relaxed_in": "r²SCAN+rVV10", "before_relaxation": {"source": "a calculated one from the Open Quantum Materials Database", "space_group": "P-3m1", "cell": {"a": 8.078, "c": 5.45}, "sites": [["Pd", "3e", 0.5, 0, 0], ["Pt", "1a", 0, 0, 0], ["In", "2d", "1/3", "2/3", 0.3005], ["Te", "6i", 0.169, 0.831, 0.7521]]}}, "notes_on_the_results": {"notes": ["Through its 4 Te, Pd shares edges with 2 Pt and 2 In, and corners with 4 Pd (Pd–Te–Pd 97°). Through its 6 Te, Pt shares edges with 6 Pd, and corners with 6 In. Through its 3 Te, In shares edges with 3 Pd, and corners with 3 Pt.", "The formation energy is relative to fcc Pd (ferromagnetic in r²SCAN+rVV10, unlike the real metal; the moments lower that metal by about 10 meV per Pd atom), fcc Pt, fcc In and trigonal Te.", "No lower state came from starting with parallel spins."], "on_the_method": {"known_error": "On compounds with a large volume per atom in our tests, it missed measured formation enthalpies by 0.06 eV per atom and volumes by 1.7% on average. Its competing phases and elements may have used any of our builds. Put on one zero, their energies agreed within 0.13 meV per atom in nine of ten, but about one magnetic run in fifty ended in another state."}}, "run_times": {"relaxation_and_ground_state": ["The learned potential PET-MAD, first guess at the structure, which DFT may not use (12 atoms): 15 s on 4 vCPUs (Intel Xeon).", "Our DFT code, r²SCAN+rVV10 single point, 2 runs (12 atoms): 14 s (144 k-points, light settings) and 18 s (36 k-points, spin-polarised) on 4 vCPUs (AMD EPYC).", "Our DFT code, r²SCAN+rVV10 single point, 2 runs (12 atoms, 144 k-points, spin-polarised, light settings): 9 to 11 s each on 16 vCPUs (AMD EPYC).", "Our DFT code, r²SCAN+rVV10 relaxation, 2 runs (12 atoms): 17 s (175 k-points, 7 steps) and 17 s (432 k-points, 4 steps) on 16 vCPUs (AMD EPYC).", "Our DFT code, r²SCAN+rVV10 single point with band energies (12 atoms, 180 k-points, bands at 118 k-points): 18 s on 16 vCPUs (AMD EPYC).", "Our DFT code, r²SCAN+rVV10 single point with density of states (12 atoms, 72 k-points, 576-point k-mesh for the density of states): 11 s on 16 vCPUs (AMD EPYC).", "Our DFT code, r²SCAN+rVV10+SOC single point with density of states (12 atoms, 72 k-points, 576-point k-mesh for the density of states): 30 s on 16 vCPUs (AMD EPYC).", "Together these used 33 vCPU-minutes."]}}